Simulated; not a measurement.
{"film": "amorphous In–Ga–Zn oxide (In:Ga:Zn = 2:1:1)", "defect": "an oxygen vacancy", "series": "Oxygen vacancies in amorphous In–Ga–Zn oxide (In:Ga:Zn = 2:1:1), from site to site", "method": "Plane-wave PAW DFT in our DFT code, at the one k-point (¼, ¼, ¼) and at the film's own fixed lattice. r²SCAN found the structures, with the middle of a smooth cutoff at 330 eV in the searches and then at 540 eV. HSE06, DD-PBE0 and HISS are single points at those structures, at 510 eV. DD-PBE0 has 1/ε∞ = 0.267 of exact exchange, by the film's calculated ε∞, and HISS is a double range-separated hybrid. An even number of electrons was relaxed without spin, and then tested for a lower magnetic state in r²SCAN, but in the hybrids only at saddles with a narrow gap. \"HSE06, relaxed\" is no single point, but has each structure converged again in HSE06. At each charge DFT relaxed starting structures about the site, and for a full shell that stayed there a learned potential proposed more. The lowest form at the site was taken, which needn't be the lowest in the cell. Where hops were searched, it then settled, step by step, into any lower minimum that it reaches with its electrons kept, either over less than 0.2 eV or, if that minimum is no hop away, by a way no higher than its lowest hop. Values are for the settled form unless they say otherwise. A vacancy lies at that O site of the perfect film which is left over when all O are matched to those by the least movement, so it can move while trapped electrons stay on some of the same metals. An ionised one often settles at another site, and its main level then includes that move. Annealing, which wasn't done, would let an ionised one find lower sites and the glass close up further about it, and so raise its levels. A formation energy has the Fermi level at the conduction edge, counts O from ½O₂ and H from ½H₂ at rest, and has Kumagai and Oba's correction for a charge's images. A level (q/q′) is the Fermi level at which those charges tie. Levels are counted from the same method's conduction edge in the perfect cell, with its atoms at rest, so a negative one is in the gap and a positive one in the band. That edge is at Γ, from a 2×2×2 mesh. Electrons that spread over more than a quarter of the atoms are the band's, and give no value. Atoms' shares and charges, lengths and harmonic wavenumbers are r²SCAN's. A free energy adds the ideal gas and three modes for each atom that comes or goes, and no other change in the film's vibrations or edges. To see whether the glass itself had relaxed, each full shell's form was undone, with any missing O put back in the best of up to 25 holes. A form one hop away wasn't, and may include such a gain. It's the end of one of the lowest few hops, and others may end lower. In, Ga and Zn count as bonded to O within 2.65, 2.35 and 2.5 Å, and to H within 2.45, 2.2 and 2.25. A bond to O is broken or made if it passes that by 0.15 Å on both sides. Coordinates are in Å from the O, the vacant site, the H or the middle of two H.", "film's_making": "The film is modelled by 8 cubic, periodic and stoichiometric cells of 171 atoms, with no surface and no hydrogen of their own. A learned potential cooled each from a melt, at 10 K/ps from 1,900 to 700 K, at no pressure. r²SCAN relaxed the cells to zero pressure, though a cube keeps a shear stress of about 1 GPa, and aged them: it put a vacancy (neutral, and +2) or a proton at each O, or a hydride beside each metal atom, relaxed, undid that and relaxed again, and kept any form that was over 0.04 eV lower with no O–O or metal–metal bond. A wider search can still find lower ones. A sputtered or ALD film isn't made so, and its structure may differ.", "known_errors": "At 34 sites r²SCAN's search was repeated with twice the effort and another seed. Of their 60 forms, 49 kept their energy within 0.05 eV. Seven came out lower, by up to 0.4 eV (about 30% of r²SCAN's gap), and four higher, by up to 0.75. Forms in five compositions were relaxed again in cells eight times as large, in r²SCAN at the lower cutoff and with no new search. Some bare vacancies then gave their electrons to the band, and fell by 0.4 to 1.5 eV (30% of r²SCAN's gap or more), so the small cell can hold forms that a film wouldn't. They were all three neutral ones whose filled level lay within 0.3 eV of the conduction edge, three of 13 from there to 0.7, and seven of nine at +1 within 0.6, but none of 13 deeper forms. With electrons kept at the defect, 39 levels moved by 0.05 eV (root mean square; 4% of that gap), and 81 formation energies by 0.06, but 20 others, in which more than five atoms move over 0.5 Å, by 0.18 (15%). At the same structures, 16 r²SCAN levels differed in VASP by 0.04 eV, and 40 formation energies by 0.07 (root mean squares; 3 and 5% of the gap). From each method's conduction edge, 29 levels lay on average 0.57 eV higher in r²SCAN than in the RPA with G₀W₀'s edge, and 0.40 higher in HSE06 (19 and 14% of G₀W₀'s gap). DD-PBE0's and HISS's differed from the RPA's by 2 and 5% of it (root mean squares), though their gaps are 17% wider. Where the ionised vacancy barely stays at its site, how far it settles depends on the search. ", "lab_check": "We found no measured thermodynamic level or formation energy of this defect in an amorphous film, so those and their trends with composition are unchecked. In crystalline ZnO, each method makes the vacancy deep, with no stable +1 charge, as is observed. Its filled level's depth there was 32% (1.0 eV) less than its absorption peak's energy in HSE06, which misses our bar of 0.8 eV, and 9 to 11% less in DD-PBE0 and HISS. With no bar set, 53 neutral vacancies' filled levels in amorphous InGaZnO₄ were compared with the mean optical depths of states in two sorts of transistor, which were put down to vacancies only by comparison with DFT. On average HSE06's were 17 and 31% too shallow, DD-PBE0's 36 and 13% too deep, and HISS's within 15%. HSE06's gap of amorphous InGaZnO₄ is 21% under measured ones, and DD-PBE0's and HISS's are 8 to 9% over.", "cell": {"atoms": "In36 Ga18 Zn18 O99", "side_Å": 13.19, "film's_density_g/cm³": 6.1}, "site": "cell 5, site 170 (InGaZn), an O that was chosen at random, apart from its cell's others", "that_O_in_the_perfect_film": {"its_metals_(and_how_many_O_each_has)": "Ga at 1.81 Å (4 O), Zn at 1.95 Å (4 O), In at 2.04 Å (5 O)", "Bader_charge_e": -1.27, "electron's_potential_energy_over_the_mean_at_O_eV": 0.2, "atoms_within_3.5_Å_xyz": "O 0.00 0.00 0.00; Ga 1.59 0.77 0.41; Zn -0.72 0.34 1.78; In -1.43 0.55 -1.33; O 0.71 1.91 1.69; O 0.33 -1.04 2.69; O -2.91 -0.37 -0.09; O -0.72 -0.96 -2.69; O 2.71 -0.47 1.21; O -2.05 2.26 -0.10; O 2.45 1.56 -1.00; O 2.21 -1.15 -1.89; Ga 1.72 -1.93 1.86; O 1.14 -3.00 0.52; Zn -0.64 3.22 0.95"}, "cell's_gap_eV": {"r²SCAN": 1.26, "HSE06": 2.34, "DD-PBE0": 3.2, "HISS": 3.25, "HSE06, relaxed": 2.39}, "calculated_static_permittivity_in_the_correction": 13.8, "charges": [{"charge": "+2", "starting_structures": "27, of which 4 went to another place or bonding", "has_settled_at_another_O_site": {"its_metals_(and_how_many_O_each_has)": "Ga at 1.92 Å (4 O), Zn at 2.03 Å (4 O), Zn at 2.13 Å (4 O), In at 2.14 Å (5 O)", "Bader_charge_e": -1.3, "electron's_potential_energy_over_the_mean_at_O_eV": -0.14}, "from_the_chosen_site_Å": 2.65, "film's_change": {"furthest_move": "O by 1.99 Å", "move_over_0.5_Å": "8 O, 2 Zn, 2 Ga and 1 In", "bonds_broken": "3 In–O and 3 Zn–O", "bonds_made": "6 In–O, 2 Ga–O and 4 Zn–O"}, "atoms_within_3.5_Å_xyz": "Zn -1.36 0.99 -0.87; O -0.67 -1.13 -1.52; O -1.40 1.34 0.99; In 0.37 1.08 2.06; Zn -1.77 -2.11 -0.11; Ga 1.01 -1.72 -1.92; O 2.38 0.24 1.67; O 2.17 1.96 -0.61; O -0.37 2.36 -1.81; O 1.92 -2.46 -0.51; O -3.01 -1.01 0.88; O -0.53 -3.13 0.91; O 1.80 -0.34 -2.83; O -0.19 -0.49 3.36", "formation_energy_eV": {"r²SCAN": 2.14, "HSE06": 2.45, "DD-PBE0": 3.24, "HISS": 3.69, "HSE06, relaxed": 2.49}, "of_which_the_images'_correction_in_r²SCAN_eV": 0.34, "formation_energy_at_the_chosen_site,_before_it_settles_eV": {"r²SCAN": 3.45, "HSE06": 3.86, "DD-PBE0": 4.65, "HISS": 5.16, "HSE06, relaxed": 3.89}}, {"charge": "+1", "starting_structures": "5, of which 1 gave electrons to the conduction band", "trapped_electrons": {"of_the_highest_filled_level": "In with 4 O has 20% (and gains 0.34 e), Ga with 3 O has 18% (and gains 0.34 e)", "closest_of_those_metals": "In–Ga at 3.21 Å, against 3.49 in the perfect film"}, "film's_change": {"furthest_move": "O by 0.64 Å", "move_over_0.5_Å": "1 O", "bonds_made": "1 Zn–O"}, "trapped_electrons'_Kohn–Sham_level_eV": {"r²SCAN": -1.05, "HSE06": -1.66, "DD-PBE0": -2.46, "HISS": -2.28, "HSE06, relaxed": -1.62}, "formation_energy_eV": {"r²SCAN": 3.87, "HSE06": 4.02, "DD-PBE0": 4.45, "HISS": 4.92, "HSE06, relaxed": 4.04}, "of_which_the_images'_correction_in_r²SCAN_eV": 0.11}, {"charge": "0", "starting_structures": "31, of which 4 gave electrons to the conduction band", "trapped_electrons": {"of_the_highest_filled_level": "Ga with 3 O has 18% (and gains 0.59 e), In with 4 O has 17% (and gains 0.55 e)", "closest_of_those_metals": "Ga–In at 2.75 Å, against 3.49 in the perfect film"}, "film's_change": {"furthest_move": "O by 0.60 Å", "move_over_0.5_Å": "1 O", "bonds_made": "1 Zn–O"}, "atoms_within_3.5_Å_xyz": "Ga 1.36 0.69 0.18; In -1.01 0.62 -1.20; Zn -0.86 0.28 1.75; O -2.41 -0.39 0.25; O 0.55 1.80 1.61; O 0.23 -1.07 2.62; O 2.57 -0.43 1.13; O -0.62 -0.98 -2.62; O -2.05 2.26 -0.07; O 2.49 1.54 -1.05; O 1.04 -2.91 0.47; Ga 1.69 -1.92 1.83; O 2.24 -1.17 -1.90; Zn -0.69 3.28 0.95", "trapped_electrons'_Kohn–Sham_level_eV": {"r²SCAN": -1.0, "HSE06": -1.65, "DD-PBE0": -2.44, "HISS": -2.21, "HSE06, relaxed": -1.7}, "formation_energy_eV": {"r²SCAN": 3.21, "HSE06": 3.05, "DD-PBE0": 3.1, "HISS": 3.55, "HSE06, relaxed": 3.05}}], "level_(+2/0)_from_the_conduction_edge_eV": {"r²SCAN": 0.53, "HSE06": 0.3, "DD-PBE0": -0.07, "HISS": -0.07, "HSE06, relaxed": 0.28}, "stable_charge_at_the_conduction_edge,_before_any_hop": {"r²SCAN": "+2", "HSE06": "+2", "DD-PBE0": "0", "HISS": "0", "HSE06, relaxed": "+2"}, "those_methods_agree_on_it": false, "levels_with_every_charge_at_the_chosen_site_eV": {"(+2/0)": {"r²SCAN": -0.12, "HSE06": -0.4, "DD-PBE0": -0.78, "HISS": -0.81, "HSE06, relaxed": -0.42}, "(+2/+1)": {"r²SCAN": 0.41, "HSE06": 0.17, "DD-PBE0": -0.2, "HISS": -0.24, "HSE06, relaxed": 0.15}, "(+1/0)": {"r²SCAN": -0.66, "HSE06": -0.97, "DD-PBE0": -1.35, "HISS": -1.38, "HSE06, relaxed": -0.99}}, "correlation_energy_U_there,_the_second_electron's_level_less_the_first's_eV": {"r²SCAN": -1.07, "HSE06": -1.14, "DD-PBE0": -1.15, "HISS": -1.14, "HSE06, relaxed": -1.14}, "notes": ["At charge +2, the film doesn't go back once the defect is undone, but in r²SCAN stays 0.21 eV over where it began.", "At charge +1, the program warns of unconfirmed_state in HSE06, DD-PBE0 and relaxed HSE06."], "note_on_the_runs": "A run of rough relaxations has up to four, with the time of all and the steps of the longest.", "run_times": ["rough r²SCAN relaxations of a search, in our DFT code, 35 runs (170 to 171 atoms): 49 to 743 s each on 8 vCPUs (AMD EPYC, Intel Xeon).", "relaxations with a learned potential, and not DFT, 2 runs (170 atoms): 4 to 6 s each on one shared H100.", "r²SCAN relaxation and single point, in our DFT code, 6 runs (170 to 171 atoms): 189 to 795 s each on 8 vCPUs (AMD EPYC).", "single points in HSE06, DD-PBE0, HISS, with the search for lower states, in our DFT code, 4 runs (170 atoms): 51 to 179 s each on one H200.", "HSE06 relaxation and single point, in our DFT code, 5 runs (170 to 171 atoms): 21 to 69 s each on one H200.", "rough r²SCAN relaxations of a search, in our DFT code, 2 runs (170 atoms): 293 to 296 s each on 4 vCPUs (AMD EPYC, Intel Xeon).", "the molecule O₂ in each method, in our DFT code (2 atoms): 291 s on 8 vCPUs (AMD EPYC).", "r²SCAN force constants by finite differences, in our DFT code (171 atoms): 323 s on 8 vCPUs (AMD EPYC).", "single points in HSE06, DD-PBE0, HISS, with the search for lower states, in our DFT code (171 atoms): 45 s on one H100.", "single points in r²SCAN, HSE06, DD-PBE0, HISS, with the search for lower states, in our DFT code (171 atoms): 144 s on one H200.", "single points in HSE06, with the search for lower states, in our DFT code (171 atoms): 37 s on one H200."]}